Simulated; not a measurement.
{"material": "Ni(111) on WO₃(010) (monoclinic tungsten trioxide structure)", "family": "metal films on oxides and halides", "design": {"metal": "Ni(111)", "substrate": "WO3(010)"}, "interface": "Ni(111) on WO₃(010) (monoclinic tungsten trioxide structure)", "metal_structure": "fcc", "model": "A clean film on a clean face, at 0 K. It is strained to a common cell with at least six of its atoms to a layer, and never to a smaller one or a multiple of that, even where the two lattices match, so it usually meets the face at many different sites. The work of adhesion is the work to part them, or twice the metal's surface energy if that is less. The contact angle follows from it by the Young–Dupré equation.", "method": "r²SCAN+rVV10 with PAW at 450 eV, in the DFT code. The learned potential PET-MAD searched for the face's reconstruction and the film's placing, and DFT relaxed the lowest that it found, with the ceramic's lower half held and the film's outer layers rigid. There is no dipole correction. Each material's crystal and surface energy, and an insulator's band edges, were calculated once beforehand, and aren't among this design's timed runs.", "check_against_measurements": {"summary": "The work of adhesion was compared with published wetting, mostly read at second hand (Harding 1970, Ogino 1973, Li 1992, Gladkikh 2015, and others). Nearly all is of liquid drops, whose works were divided by 0.78, the median ratio of the liquids' measured tensions to the calculated surface energies. On 46 pairs, changes were 0.73 J/m² off, against 0.84 for predicting none, but changes of substrate alone were no better than predicting none, and Fe, Co and Ni on silica came out about 1 J/m² too low. So the least change is supported only for a change of metal. A single contact angle, fitted to all pairs, does better, at 0.60. Pairs that reacted in the laboratory were left out, though some are allowed here, such as Ti on MgO. The angle was not scored, and the height and the barrier are unchecked. Three pairs that were found later, on Y₂O₃ and BaTiO₃, were missed by 0.4 to 0.6 J/m², and leave those figures nearly as they are. Only 16 of the listed crystals were compared, so the rest are unchecked, as are films of Sb, Bi and compounds.", "properties": {"work of adhesion": {"bar": "missed, with an error in a change of 0.73 J/m² where at most 0.45 was allowed, and 73% of signs right where 80% were needed", "least_change_taken_as_resolved": "0.8 J/m²"}}, "failed": {"a work of adhesion's change between two substrates": "an error in a change of 0.68 J/m², against a bar of 0.45 and 0.60 for predicting no change"}}, "warnings": ["A barrier below about 1 eV may be no barrier at all, since r²SCAN's Fermi level stops near its own conduction edge, which lies up to 0.8 eV below HSE06's.", "The pair was screened for reactions by a potential with no spin, which can miss this metal's.", "There is no Hubbard U, and no spin unless the metal is a magnet, so electrons that pass to the oxide's cations are poorly described."], "caution": "Some of these results are doubtful; see the notes after them.", "work_of_adhesion_J_per_m2": 0.93, "work_to_part_J_per_m2": 0.93, "work_to_part_before_sides_relax_J_per_m2": 1.89, "work_to_part_by_PET_MAD_J_per_m2": 0.67, "given_back_as_sides_relax_J_per_m2": {"film": 0.04, "ceramic": 0.91}, "contact_angle_degrees": 129, "metal_surface_energy_J_per_m2": 2.47, "ceramic_surface_energy_mean_of_both_faces_J_per_m2": 0.78, "first_layer_above_highest_ceramic_atom_angstrom": 1.33, "first_layer_to_nearest_ceramic_atom": {"Ni–O": {"least_angstrom": 1.89, "mean_angstrom": 2.58, "film_atoms": 21, "film_atoms_near_the_least": 11, "near_means_within_angstrom": 0.35}, "Ni–W": {"least_angstrom": 3.39, "mean_angstrom": 3.7, "film_atoms": 21, "film_atoms_near_the_least": 14, "near_means_within_angstrom": 0.35}}, "in_the_top_angstrom_of_a_cell_of_the_bare_face": "2 O", "area_angstrom2": 110.9, "film_principal_strains": [0.0408, -0.0252], "angle_as_laid_between_film_shortest_in_plane_bond_and_face_shortest_repeat_degrees": 0.0, "k_mesh": [4, 2, 1], "electron_barrier_with_HSE06_edges_eV": -0.01, "ceramic_HSE06_gap_on_its_mesh_eV": 3.1, "barrier_range_over_the_middle_atoms_eV": 0.64, "barrier_definition": "The bulk's HSE06 conduction edge, lined up on the electrostatic potential at the slab's middle atoms, less the slab's r²SCAN+rVV10 Fermi level. The range is the span of those atoms' line-ups. That span is between single sites of a thin, relaxed slab, and isn't the mean's error. In 173 test designs the innermost atoms alone moved the mean by at most about 0.25 eV.", "bulk_HSE06_and_r2SCAN_edges_seconds_on_16_CPUs": 1172, "crystals": ["WO₃ is indexed in P21/c, with a = 7.277 Å, b = 7.432 Å, c = 10.402 Å, β = 132.9°, as DFT relaxed it. It started from the Crystallography Open Database's entry 2106382, which PET-MAD relaxed first."], "structure_relaxed_by_PET_MAD": {"cell_angstrom": [[-4.955, 5.329, 0.0], [-10.892, -10.657, 0.0], [0.0, 0.0, 33.954]], "elements": ["O", "O", "O", "O", "O", "O", "O", "O", "O", "O", "W", "W", "O", "O", "W", "W", "W", "W", "O", "O", "W", "W", "O", "O", "O", "O", "O", "O", "O", "O", "O", "O", "O", "O", "O", "O", "O", "O", "O", "O", "O", "O", "W", "W", "O", "O", "W", "W", "W", "W", "O", "O", "W", "W", "O", "O", "O", "O", "O", "O", "O", "O", "O", "O", "O", "O", "O", "O", "O", "O", "O", "O", "O", "O", "W", "W", "O", "O", "W", "W", "W", "W", "O", "O", "W", "W", "O", "O", "O", "O", "O", "O", "O", "O", "O", "O", "O", "O", "O", "O", "O", "O", "O", "O", "O", "O", "W", "W", "O", "O", "W", "W", "W", "W", "O", "O", "W", "W", "O", "O", "O", "O", "O", "O", "O", "O", "O", "O", "Ni", "Ni", "Ni", "Ni", "Ni", "Ni", "Ni", "Ni", "Ni", "Ni", "Ni", "Ni", "Ni", "Ni", "Ni", "Ni", "Ni", "Ni", "Ni", "Ni", "Ni", "Ni", "Ni", "Ni", "Ni", "Ni", "Ni", "Ni", "Ni", "Ni", "Ni", "Ni", "Ni", "Ni", "Ni", "Ni", "Ni", "Ni", "Ni", "Ni", "Ni", "Ni", "Ni", "Ni", "Ni", "Ni", "Ni", "Ni", "Ni", "Ni", "Ni", "Ni", "Ni", "Ni", "Ni", "Ni", "Ni", "Ni", "Ni", "Ni", "Ni", "Ni", "Ni", "Ni", "Ni", "Ni", "Ni", "Ni", "Ni", "Ni", "Ni", "Ni", "Ni", "Ni", "Ni", "Ni", "Ni", "Ni", "Ni", "Ni", "Ni", "Ni", "Ni", "Ni"], "positions_angstrom": [[-7.886, 0.267, 5.506], [-13.332, -5.062, 5.506], [-4.631, 2.788, 5.5], [-10.078, -2.541, 5.5], [-6.612, -3.973, 7.449], [-12.058, -9.302, 7.449], [-1.372, -1.205, 7.168], [-6.818, -6.534, 7.168], [-6.393, -1.299, 7.172], [-11.839, -6.628, 7.172], [-2.588, -0.074, 7.977], [-8.034, -5.403, 7.977], [-6.269, 1.454, 7.33], [-11.715, -3.875, 7.33], [-5.461, -2.696, 7.947], [-10.907, -8.024, 7.947], [-4.825, 2.874, 7.171], [-10.271, -2.454, 7.171], [-3.939, -1.248, 7.955], [-9.386, -6.576, 7.955], [-7.607, 0.231, 7.167], [-13.053, -5.098, 7.167], [-3.675, 1.396, 7.634], [-9.122, -3.933, 7.634], [-3.988, -3.794, 7.674], [-9.434, -9.123, 7.674], [-14.489, -6.492, 7.599], [-9.043, -1.163, 7.599], [-5.77, -2.612, 9.642], [-11.216, -7.94, 9.642], [-2.152, -0.018, 9.65], [-7.598, -5.347, 9.65], [-7.35, 0.025, 9.49], [-12.796, -5.304, 9.49], [-5.255, 2.887, 9.48], [-10.701, -2.441, 9.48], [-4.104, -1.154, 11.272], [-9.55, -6.483, 11.272], [-3.635, 1.543, 11.218], [-9.081, -3.785, 11.218], [-3.922, -3.795, 11.185], [-9.368, -9.124, 11.185], [-2.76, -0.066, 11.748], [-8.206, -5.394, 11.748], [-9.214, -1.071, 11.279], [-14.661, -6.399, 11.279], [-5.391, -2.744, 11.793], [-10.837, -8.072, 11.793], [-4.925, 2.899, 11.188], [-10.371, -2.43, 11.188], [-11.989, -9.434, 11.836], [-6.543, -4.106, 11.836], [-7.568, 0.192, 11.204], [-13.015, -5.136, 11.204], [-6.404, 3.903, 11.801], [-11.85, -1.425, 11.801], [-6.691, -1.37, 11.801], [-12.137, -6.699, 11.801], [-6.222, 1.307, 11.624], [-11.668, -4.022, 11.624], [-4.888, -2.607, 13.429], [-10.335, -7.936, 13.429], [-2.996, 0.11, 13.436], [-8.442, -5.219, 13.436], [-8.197, 0.11, 13.567], [-13.643, -5.219, 13.567], [-4.643, 2.722, 13.574], [-10.089, -2.607, 13.574], [-6.439, -4.088, 15.235], [-11.911, -9.4, 15.251], [-1.554, -1.419, 15.161], [-6.999, -6.769, 15.174], [-6.681, -1.498, 15.162], [-12.142, -6.811, 15.18], [-2.412, 0.194, 15.581], [-7.843, -5.138, 15.559], [-6.286, 1.175, 15.193], [-11.728, -4.168, 15.185], [-5.144, -2.471, 15.597], [-10.597, -7.785, 15.579], [-5.175, 2.576, 15.197], [-10.618, -2.768, 15.196], [-4.056, -1.073, 15.636], [-9.507, -6.391, 15.628], [-7.961, -0.106, 15.246], [-13.42, -5.425, 15.247], [-3.675, 1.533, 15.779], [-9.094, -3.797, 15.739], [-3.853, -3.796, 15.754], [-9.308, -9.104, 15.719], [-14.793, -6.485, 15.717], [-9.333, -1.163, 15.722], [-5.474, -2.507, 17.414], [-10.933, -7.837, 17.396], [-2.178, 0.03, 17.399], [-7.612, -5.286, 17.375], [-7.345, -0.125, 17.358], [-12.926, -5.35, 17.371], [-5.546, 2.727, 17.364], [-10.906, -2.724, 17.343], [-3.663, -1.41, 19.156], [-9.086, -6.764, 19.037], [-3.93, 1.277, 19.094], [-9.357, -4.125, 19.216], [-9.069, 1.148, 19.093], [-14.565, -4.121, 19.271], [-2.371, 0.21, 19.333], [-7.778, -5.182, 19.312], [-8.925, -1.566, 19.118], [-14.446, -6.826, 19.166], [-5.044, -2.532, 19.319], [-10.524, -7.788, 19.294], [-5.255, 2.578, 19.058], [-10.655, -2.804, 19.048], [-12.152, -9.054, 19.453], [-6.693, -3.776, 19.474], [-7.779, -0.196, 19.031], [-13.293, -5.462, 19.058], [-6.022, 4.174, 19.68], [-11.369, -1.17, 19.534], [-6.319, -1.142, 19.716], [-11.788, -6.389, 19.602], [-6.564, 1.46, 19.578], [-12.027, -3.833, 19.583], [-4.821, -2.826, 21.2], [-10.396, -7.752, 21.215], [-2.8, 0.2, 21.217], [-8.09, -5.513, 21.173], [-3.36, 2.994, 22.529], [-11.779, -7.181, 22.474], [-6.749, 0.214, 22.51], [-4.224, 0.712, 22.446], [-1.694, 1.184, 22.521], [-15.005, -3.71, 22.519], [-10.083, -2.558, 22.523], [-7.611, -2.039, 22.556], [-5.11, -1.533, 22.564], [-2.491, -1.13, 22.539], [-4.962, 4.716, 22.534], [-13.369, -5.415, 22.505], [-10.931, -4.852, 22.564], [-8.454, -4.284, 22.53], [-5.894, -3.828, 22.513], [-8.359, 1.962, 22.445], [-5.816, 2.461, 22.51], [-9.231, -6.653, 22.42], [-11.694, -0.8, 22.465], [-9.204, -0.322, 22.518], [-12.514, -3.138, 22.536], [-4.723, 3.311, 24.498], [-13.093, -6.836, 24.465], [-8.082, 0.541, 24.475], [-5.549, 1.027, 24.448], [-3.076, 1.54, 24.494], [-11.48, -8.622, 24.474], [-11.44, -2.242, 24.482], [-8.937, -1.74, 24.505], [-6.432, -1.229, 24.502], [-3.922, -0.742, 24.5], [-1.412, -0.243, 24.511], [-14.762, -5.052, 24.473], [-12.278, -4.542, 24.506], [-9.781, -4.019, 24.498], [-7.277, -3.525, 24.484], [-4.773, -3.022, 24.52], [-7.23, 2.801, 24.451], [-10.614, -6.329, 24.475], [-8.148, -5.815, 24.476], [-10.6, 0.029, 24.468], [-13.926, -2.757, 24.484], [-6.104, 3.668, 26.453], [-3.604, 4.176, 26.453], [-9.452, 0.877, 26.453], [-6.952, 1.385, 26.453], [-4.452, 1.892, 26.453], [-1.952, 2.4, 26.453], [-12.8, -1.914, 26.453], [-10.3, -1.406, 26.453], [-7.8, -0.899, 26.453], [-5.3, -0.391, 26.453], [-2.8, 0.116, 26.453], [-0.3, 0.624, 26.453], [-13.648, -4.198, 26.453], [-11.148, -3.69, 26.453], [-8.648, -3.183, 26.453], [-6.148, -2.675, 26.453], [-3.648, -2.168, 26.453], [-11.996, -5.974, 26.453], [-9.496, -5.466, 26.453], [-6.996, -4.959, 26.453], [-10.344, -7.75, 26.453], [-3.336, 2.823, 28.454], [-11.728, -7.327, 28.454], [-6.684, 0.032, 28.454], [-4.184, 0.539, 28.454], [-1.684, 1.046, 28.454], [-15.032, -3.775, 28.454], [-10.032, -2.76, 28.454], [-7.532, -2.252, 28.454], [-5.032, -1.745, 28.454], [-2.532, -1.237, 28.454], [-4.988, 4.599, 28.454], [-13.38, -5.551, 28.454], [-10.88, -5.043, 28.454], [-8.38, -4.536, 28.454], [-5.88, -4.028, 28.454], [-8.336, 1.808, 28.454], [-5.836, 2.315, 28.454], [-9.228, -6.82, 28.454], [-11.684, -0.984, 28.454], [-9.184, -0.476, 28.454], [-12.532, -3.267, 28.454]]}, "structure_relaxed_by_DFT": {"cell_angstrom": [[-4.955, 5.329, 0.0], [-10.892, -10.657, 0.0], [0.0, 0.0, 33.954]], "elements": ["O", "O", "O", "O", "O", "O", "O", "O", "O", "O", "W", "W", "O", "O", "W", "W", "W", "W", "O", "O", "W", "W", "O", "O", "O", "O", "O", "O", "O", "O", "O", "O", "O", "O", "O", "O", "O", "O", "O", "O", "O", "O", "W", "W", "O", "O", "W", "W", "W", "W", "O", "O", "W", "W", "O", "O", "O", "O", "O", "O", "O", "O", "O", "O", "O", "O", "O", "O", "O", "O", "O", "O", "O", "O", "W", "W", "O", "O", "W", "W", "W", "W", "O", "O", "W", "W", "O", "O", "O", "O", "O", "O", "O", "O", "O", "O", "O", "O", "O", "O", "O", "O", "O", "O", "O", "O", "W", "W", "O", "O", "W", "W", "W", "W", "O", "O", "W", "W", "O", "O", "O", "O", "O", "O", "O", "O", "O", "O", "Ni", "Ni", "Ni", "Ni", "Ni", "Ni", "Ni", "Ni", "Ni", "Ni", "Ni", "Ni", "Ni", "Ni", "Ni", "Ni", "Ni", "Ni", "Ni", "Ni", "Ni", "Ni", "Ni", "Ni", "Ni", "Ni", "Ni", "Ni", "Ni", "Ni", "Ni", "Ni", "Ni", "Ni", "Ni", "Ni", "Ni", "Ni", "Ni", "Ni", "Ni", "Ni", "Ni", "Ni", "Ni", "Ni", "Ni", "Ni", "Ni", "Ni", "Ni", "Ni", "Ni", "Ni", "Ni", "Ni", "Ni", "Ni", "Ni", "Ni", "Ni", "Ni", "Ni", "Ni", "Ni", "Ni", "Ni", "Ni", "Ni", "Ni", "Ni", "Ni", "Ni", "Ni", "Ni", "Ni", "Ni", "Ni", "Ni", "Ni", "Ni", "Ni", "Ni", "Ni"], "positions_angstrom": [[-7.886, 0.267, 5.506], [-13.332, -5.062, 5.506], [-4.631, 2.788, 5.5], [-10.078, -2.541, 5.5], [-6.612, -3.973, 7.449], [-12.058, -9.302, 7.449], [-1.372, -1.205, 7.168], [-6.818, -6.534, 7.168], [-6.393, -1.299, 7.172], [-11.839, -6.628, 7.172], [-2.588, -0.074, 7.977], [-8.034, -5.403, 7.977], [-6.269, 1.454, 7.33], [-11.715, -3.875, 7.33], [-5.461, -2.696, 7.947], [-10.907, -8.024, 7.947], [-4.825, 2.874, 7.171], [-10.271, -2.454, 7.171], [-3.939, -1.248, 7.955], [-9.386, -6.576, 7.955], [-7.607, 0.231, 7.167], [-13.053, -5.098, 7.167], [-3.675, 1.396, 7.634], [-9.122, -3.933, 7.634], [-3.988, -3.794, 7.674], [-9.434, -9.123, 7.674], [-14.489, -6.492, 7.599], [-9.043, -1.163, 7.599], [-5.77, -2.612, 9.642], [-11.216, -7.94, 9.642], [-2.152, -0.018, 9.65], [-7.598, -5.347, 9.65], [-7.35, 0.025, 9.49], [-12.796, -5.304, 9.49], [-5.255, 2.887, 9.48], [-10.701, -2.441, 9.48], [-4.104, -1.154, 11.272], [-9.55, -6.483, 11.272], [-3.635, 1.543, 11.218], [-9.081, -3.785, 11.218], [-3.922, -3.795, 11.185], [-9.368, -9.124, 11.185], [-2.76, -0.066, 11.748], [-8.206, -5.394, 11.748], [-9.214, -1.071, 11.279], [-14.661, -6.399, 11.279], [-5.391, -2.744, 11.793], [-10.837, -8.072, 11.793], [-4.925, 2.899, 11.188], [-10.371, -2.43, 11.188], [-11.989, -9.434, 11.836], [-6.543, -4.106, 11.836], [-7.568, 0.192, 11.204], [-13.015, -5.136, 11.204], [-6.404, 3.903, 11.801], [-11.85, -1.425, 11.801], [-6.691, -1.37, 11.801], [-12.137, -6.699, 11.801], [-6.222, 1.307, 11.624], [-11.668, -4.022, 11.624], [-4.888, -2.607, 13.429], [-10.335, -7.936, 13.429], [-2.996, 0.11, 13.436], [-8.442, -5.219, 13.436], [-8.197, 0.11, 13.567], [-13.643, -5.219, 13.567], [-4.643, 2.722, 13.574], [-10.089, -2.607, 13.574], [-6.442, -4.096, 15.272], [-11.91, -9.411, 15.3], [-1.547, -1.422, 15.137], [-6.992, -6.77, 15.14], [-6.686, -1.503, 15.136], [-12.146, -6.817, 15.15], [-2.407, 0.161, 15.642], [-7.837, -5.171, 15.616], [-6.288, 1.171, 15.175], [-11.729, -4.17, 15.168], [-5.176, -2.476, 15.663], [-10.63, -7.791, 15.648], [-5.162, 2.566, 15.204], [-10.603, -2.776, 15.201], [-4.062, -1.081, 15.67], [-9.512, -6.4, 15.665], [-7.961, -0.1, 15.249], [-13.419, -5.417, 15.248], [-3.667, 1.526, 15.782], [-9.088, -3.806, 15.747], [-3.868, -3.799, 15.764], [-9.323, -9.107, 15.732], [-14.792, -6.485, 15.709], [-9.335, -1.164, 15.709], [-5.524, -2.498, 17.438], [-10.988, -7.833, 17.423], [-2.177, -0.027, 17.424], [-7.604, -5.343, 17.394], [-7.325, -0.141, 17.318], [-12.881, -5.377, 17.329], [-5.538, 2.747, 17.328], [-10.913, -2.673, 17.307], [-3.754, -1.395, 19.268], [-9.169, -6.753, 19.102], [-3.911, 1.275, 19.048], [-9.354, -4.117, 19.187], [-9.058, 1.169, 19.063], [-14.537, -4.113, 19.271], [-2.448, 0.117, 19.404], [-7.869, -5.274, 19.374], [-8.971, -1.528, 19.085], [-14.481, -6.8, 19.118], [-5.145, -2.598, 19.411], [-10.619, -7.868, 19.387], [-5.216, 2.589, 19.021], [-10.626, -2.779, 19.01], [-12.135, -9.132, 19.508], [-6.695, -3.862, 19.513], [-7.766, -0.162, 18.995], [-13.266, -5.442, 19.017], [-6.081, 4.098, 19.719], [-11.44, -1.242, 19.609], [-6.413, -1.197, 19.773], [-11.865, -6.441, 19.676], [-6.528, 1.409, 19.51], [-11.995, -3.877, 19.506], [-4.851, -2.899, 21.243], [-10.379, -7.749, 21.262], [-2.818, 0.244, 21.267], [-8.158, -5.522, 21.218], [-3.378, 2.992, 22.612], [-11.806, -7.192, 22.563], [-6.745, 0.194, 22.599], [-4.252, 0.697, 22.532], [-1.717, 1.176, 22.595], [-15.04, -3.715, 22.613], [-10.088, -2.581, 22.617], [-7.605, -2.066, 22.628], [-5.114, -1.571, 22.645], [-2.531, -1.134, 22.613], [-4.976, 4.71, 22.612], [-13.394, -5.415, 22.625], [-10.936, -4.863, 22.633], [-8.447, -4.305, 22.632], [-5.896, -3.856, 22.615], [-8.376, 1.954, 22.554], [-5.851, 2.458, 22.61], [-9.227, -6.659, 22.467], [-11.712, -0.818, 22.579], [-9.216, -0.345, 22.617], [-12.521, -3.146, 22.619], [-4.741, 3.32, 24.592], [-13.11, -6.832, 24.561], [-8.092, 0.553, 24.573], [-5.564, 1.042, 24.552], [-3.085, 1.55, 24.582], [-11.493, -8.607, 24.565], [-11.451, -2.231, 24.574], [-8.944, -1.736, 24.598], [-6.434, -1.218, 24.591], [-3.932, -0.721, 24.58], [-1.433, -0.225, 24.598], [-14.784, -5.044, 24.574], [-12.289, -4.537, 24.598], [-9.795, -4.015, 24.588], [-7.285, -3.514, 24.58], [-4.78, -3.01, 24.617], [-7.246, 2.821, 24.552], [-10.624, -6.325, 24.561], [-8.166, -5.81, 24.574], [-10.61, 0.038, 24.572], [-13.945, -2.75, 24.574], [-6.122, 3.696, 26.562], [-3.622, 4.203, 26.562], [-9.47, 0.905, 26.562], [-6.97, 1.412, 26.562], [-4.47, 1.92, 26.562], [-1.97, 2.427, 26.562], [-12.818, -1.886, 26.562], [-10.318, -1.379, 26.562], [-7.818, -0.872, 26.562], [-5.318, -0.364, 26.562], [-2.818, 0.144, 26.562], [-0.318, 0.651, 26.562], [-13.666, -4.17, 26.562], [-11.166, -3.663, 26.562], [-8.666, -3.155, 26.562], [-6.166, -2.648, 26.562], [-3.666, -2.14, 26.562], [-12.014, -5.946, 26.562], [-9.514, -5.439, 26.562], [-7.014, -4.931, 26.562], [-10.362, -7.723, 26.562], [-3.354, 2.85, 28.564], [-11.746, -7.3, 28.564], [-6.702, 0.059, 28.564], [-4.202, 0.566, 28.564], [-1.702, 1.074, 28.564], [-15.05, -3.747, 28.564], [-10.05, -2.732, 28.564], [-7.55, -2.225, 28.564], [-5.05, -1.717, 28.564], [-2.55, -1.21, 28.564], [-5.006, 4.626, 28.564], [-13.398, -5.524, 28.564], [-10.898, -5.016, 28.564], [-8.398, -4.509, 28.564], [-5.898, -4.001, 28.564], [-8.354, 1.835, 28.564], [-5.854, 2.343, 28.564], [-9.246, -6.792, 28.564], [-11.702, -0.956, 28.564], [-9.202, -0.449, 28.564], [-12.55, -3.24, 28.564]]}, "notes_on_the_results": {"known_limit": "The size of a negative barrier is unsure. Such a value says only that this method finds no barrier, with r²SCAN+rVV10's Fermi level above even HSE06's bulk conduction edge. Electrons can then enter the ceramic and bend its bands over 1 to 3 nm, so the value depends on the depth at which it's read, which here is the middle of a thin slab. On TiO₂ and titanates, and less so on NaTaO₃ and WO₃, a negative value may come more from the line-up than from bending, as it depends on which atoms place the edge. Which atoms place the edge correctly wasn't established."}, "run_times": ["search of a film's placings with PET-MAD (212 atoms): 314 s on 16 vCPUs (AMD EPYC).", "r²SCAN+rVV10 relaxation of a slab (212 atoms): 2,074 s on 60 vCPUs (AMD EPYC).", "r²SCAN+rVV10 relaxation of a slab, 4 runs (84 to 128 atoms): 92 to 1,003 s each on 16 vCPUs (AMD EPYC).", "r²SCAN+rVV10 levels of a slab (212 atoms): 904 s on 60 vCPUs (AMD EPYC)."]}